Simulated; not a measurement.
{"title": "Na dissolved in TiC", "series": ["Guests in TiC, between the sites", "Guests in TiC, on the Ti site", "Na in conducting carbides, between the sites", "Na in conducting carbides, on a metal's site"], "method": "Plane-wave PAW DFT in our DFT code, in a neutral periodic cell of the ideal crystal, of fixed size, at 0 K, with no zero-point energy or spin–orbit coupling. The learned potential PET-OMat-S 1.0 proposed starting structures, and gives none of the values. r²SCAN relaxed them with quicker settings: a 2×2×2 k-mesh, a smearing of 0.2 eV, coarser grids, larger cores for a host's late metals, and plane waves that fade out around 390 eV. r²SCAN's energies are single points at those structures, on a 6×6×6 mesh (interpolated from a coarser one) with that cutoff at 390 eV and a search for lower electronic and magnetic states, and are extrapolated from a smearing of 0.1 eV to none. PBEsol, RPBE and optB86b-vdW gave single points on the coarse mesh, with spin only where r²SCAN has moments and with those structures stretched to each one's own lattice, and take r²SCAN's correction for the mesh.", "definitions": "A solution energy is that of putting one guest atom in the crystal, and is positive where that costs energy. The guest comes from body-centred cubic Na. A removed host atom goes to a reservoir at either of two limits. Each is where the host meets that pure element (hexagonal close-packed Ti; diamond) or, if that comes first, where the other element's vacancies cost nothing. Each method has its own limits, which are named as in r²SCAN. These are outer bounds, which ignore antisites, the host's other compounds and any that the guest would form. A relaxation volume is by how much the defect would swell a free crystal, from the cell's pressure. The strain energy is roughly what that swelling would take off the solution energy, and hasn't been taken off. A route's highest saddle includes the making of any vacancy, and so is its activation energy in equilibrium, along its easiest direction. Routes and sites that aren't listed aren't compared, and may be lower.", "known_errors": "These solution energies haven't been checked against measurements. Interstitials' barriers in compounds haven't been checked against measurements. In compounds, activation energies were on average 51% off the measured ones, and 9 of 10 were too high. That misses our mark for the values. In tests, a final mesh 1.6 times as dense moved 9 solution energies by 0.03 eV on average (0.9% of their size, and 0.06 eV at most). Cells of twice the size moved 15 solution energies by 0.05 eV on average (1.4% of their size, and 0.19 eV at most). VASP in our DFT code's place moved 9 solution energies by 0.01 eV on average (0.3% of their size, and 0.03 eV at most).", "doubts": ["Some of these results are doubtful; see the notes after them."], "host": {"name": "TiC", "structure": "rock salt", "space_group": "Fm-3m (225)", "r²SCAN lattice constants, Å": [4.328, 4.328, 4.328], "r²SCAN bulk modulus, GPa": 263, "supercell": "128 sites, at least 12.24 Å from their images", "formation energy, eV per atom": {"r²SCAN": -1.04, "PBEsol": -0.93, "RPBE": -0.88, "optB86b-vdW": -0.97}, "r²SCAN mean Bader charges, e": {"Ti": 1.79, "C": -1.79}, "r²SCAN chemical potentials, in eV from the pure elements'": {"Ti-rich (where C vacancies cost nothing)": {"Ti": -1.29, "C": -0.8}, "C-rich": {"Ti": -2.09, "C": 0.0}}}, "sites": {"on the Ti site": {"solution energy, eV": {"against pure Ti": {"r²SCAN": 7.85, "PBEsol": 8.06, "RPBE": 7.62, "optB86b-vdW": 7.72}, "Ti-rich (where C vacancies cost nothing)": {"r²SCAN": 6.56, "PBEsol": 6.87, "RPBE": 6.36, "optB86b-vdW": 6.65}, "C-rich": {"r²SCAN": 5.76, "PBEsol": 6.2, "RPBE": 5.86, "optB86b-vdW": 5.79}}, "agreement": "r²SCAN, PBEsol, RPBE and optB86b-vdW put its value against pure Ti from 7.62 to 8.06 eV, a spread of 6% of r²SCAN's value.", "in r²SCAN": {"guest's nearest atoms' distances, Å": {"C": [2.28, 2.28, 2.28, 2.28, 2.28, 2.28]}, "guest's Bader charge, e": 0.79, "guest's Bader volume, Å³": 5.9, "guest's moment, μB": 0.0, "relaxation volume, Å³": 5.1, "those distances in the perfect crystal, Å": {"C": [2.16, 2.16, 2.16, 2.16, 2.16, 2.16]}, "guest's distance from the site, Å": 0.0, "largest move of a host atom, Å": 0.12, "strain energy of the fixed cell, eV": 0.02, "atoms around the guest (x y z from it, Å)": "C 0.00 2.28 0.00; C 2.28 0.00 0.00; C 0.00 0.00 -2.28; C 0.00 0.00 2.28; C 0.00 -2.28 0.00; C -2.28 0.00 0.00; Ti 0.00 2.15 -2.15; Ti -2.15 2.15 0.00; Ti 2.15 0.00 -2.15; Ti 0.00 -2.15 2.15; Ti -2.15 0.00 2.15; Ti 2.15 -2.15 0.00; Ti 2.16 2.16 0.00; Ti 2.16 0.00 2.16; Ti 0.00 2.16 2.16; Ti 0.00 -2.16 -2.16; Ti -2.16 -2.16 0.00; Ti -2.16 0.00 -2.16"}}, "added, as an interstitial": {"solution energy, eV": {"r²SCAN": 7.32, "PBEsol": 7.15, "RPBE": 7.07, "optB86b-vdW": 7.28}, "agreement": "r²SCAN, PBEsol, RPBE and optB86b-vdW put it from 7.07 to 7.32 eV, a spread of 3% of r²SCAN's value.", "in r²SCAN": {"form": "The guest is on a site of C, 0.33 Å from its centre. An atom of C (2.3 Å from the guest) lies off the sites, 1.5 Å from an atom of C.", "guest's nearest atoms' distances, Å": {"C": [2.29, 2.74, 2.79, 2.8], "Ti": [2.31, 2.31, 2.36, 2.6, 2.61, 2.63]}, "guest's Bader charge, e": 0.7, "guest's Bader volume, Å³": 6.6, "guest's moment, μB": 0.0, "relaxation volume, Å³": 18.1, "atoms around the guest (x y z from it, Å)": "C 1.20 -1.54 -1.20; Ti 0.21 -0.15 2.29; Ti -2.29 -0.14 -0.21; Ti 0.23 2.34 -0.23; Ti 2.59 -0.09 -0.27; Ti 0.27 -0.08 -2.59; Ti 0.03 -2.63 -0.02; C -1.93 -0.13 1.93; C 0.20 2.01 1.93; C -1.93 2.01 -0.21; C 2.33 -0.14 1.92; C -1.92 -0.13 -2.33; C -1.99 -2.29 -0.19; C 0.19 -2.29 2.00; C 2.35 2.03 -0.22; C 0.22 2.03 -2.36; C 0.34 -2.23 -2.21; C 2.21 -2.23 -0.34; Ti -1.94 2.02 1.94; C 2.47 -0.07 -2.47", "strain energy of the fixed cell, eV": 0.21}}}, "compared": {"Ti-rich (where C vacancies cost nothing)": {"lowest of these sites": {"r²SCAN": "Ti site", "PBEsol": "Ti site", "RPBE": "Ti site", "optB86b-vdW": "Ti site"}, "each route's highest saddle over the guest on its lowest site, eV": {"as an interstitial": {"r²SCAN": 3.87, "PBEsol": 3.78, "RPBE": 4.02, "optB86b-vdW": 3.77}, "by Ti vacancies": {"r²SCAN": 7.54, "PBEsol": 7.09, "RPBE": 6.02, "optB86b-vdW": 7.67}}, "lowest of these routes": {"r²SCAN": "as an interstitial", "PBEsol": "as an interstitial", "RPBE": "as an interstitial", "optB86b-vdW": "as an interstitial"}}, "C-rich": {"lowest of these sites": {"r²SCAN": "Ti site", "PBEsol": "Ti site", "RPBE": "Ti site", "optB86b-vdW": "Ti site"}, "each route's highest saddle over the guest on its lowest site, eV": {"as an interstitial": {"r²SCAN": 4.67, "PBEsol": 4.45, "RPBE": 4.52, "optB86b-vdW": 4.63}, "by Ti vacancies": {"r²SCAN": 6.74, "PBEsol": 6.42, "RPBE": 5.52, "optB86b-vdW": 6.81}}, "lowest of these routes": {"r²SCAN": "as an interstitial", "PBEsol": "as an interstitial", "RPBE": "as an interstitial", "optB86b-vdW": "as an interstitial"}}}, "notes_on_the_results": {"doubts": ["The route by Ti vacancies has doubts, which its own record lists."]}, "run_times": ["r²SCAN relaxation of the perfect supercell, in our DFT code (128 atoms): 61 s on 16 vCPUs (AMD EPYC).", "r²SCAN single points at the full cutoff, on the fine mesh with a search for lower electronic states, and on the coarse mesh, in our DFT code, 6 runs (128 to 129 atoms): 281 to 1,045 s each on 32 vCPUs (AMD EPYC, Intel Xeon).", "single points in PBEsol, RPBE, optB86b-vdW, in our DFT code, 3 runs (128 to 129 atoms): 114 to 608 s each on 8 vCPUs (AMD EPYC, Intel Xeon).", "relaxations of a reference crystal or molecule in each functional, in our DFT code, 8 runs (2 to 8 atoms): 4 to 18 s each on 8 vCPUs (AMD EPYC).", "a search for single sites' forms with the learned potential PET-OMat-S 1.0, which only proposes structures (128 atoms): 70 s on 4 vCPUs (AMD EPYC).", "r²SCAN relaxations of one site, in our DFT code (128 atoms): 465 s on 8 vCPUs (Intel Xeon).", "a search for forms and paths with the learned potential PET-OMat-S 1.0, which only proposes structures (129 atoms): 1,221 s on 8 vCPUs (Intel Xeon).", "a stretch of the search for the lowest path, which is many r²SCAN relaxations and elastic bands, in our DFT code, 3 runs (129 atoms): 777 to 4,613 s each on 16 vCPUs (Intel Xeon)."]}